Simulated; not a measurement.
{"formula": "Sb8S9", "space_group": "R-3m", "property": "surface energy and work function", "of": {"face": "(0 0 0 1)", "terminations": ["Sb, with Sb at 1.68 Å beneath it as cut", "S, with Sb at 1.43 Å, S at 3.19 Å, Sb at 5.00 Å, S at 6.39 Å, S at 9.19 Å, Sb at 10.59 Å, S at 12.38 Å, Sb at 14.17 Å, S at 15.58 Å and S at 18.37 Å beneath it as cut"]}, "method": {"name": "r²SCAN+rVV10 on a slab", "program": "dft", "known_error": "In our r²SCAN tests, work functions were 0.2 eV too low on average and up to 0.7 (37 faces of 16 crystals), and five elements' mean surface energies within 21% of measurement; compounds' are untested."}, "notes": ["The surface stress is rough: in our test on one face of a metal, it went from 0.8 to 1.9 N/m with the mesh and the thickness.", "Layers, chains or molecules can stay where the learned potential left them, with forces under the limit, so the outer atoms' moves are unsure.", "The cut breaks no bond between nearest neighbours.", "The slab's two sides differ, so its energy and stress are their means, and any pair of numbers is in the order of the terminations.", "The slab is bare and stoichiometric. A learned potential (PET-OMat) chose its cut and starting positions, from which r²SCAN+rVV10 relaxed it, with its middle held. A reconstruction may have been missed, and no other thickness was tried.", "The values leave out spin–orbit coupling."], "caution": "The crystal's structure or ground state is in some doubt; see the notes after the results.", "structure": {"cell": {"a": 3.933, "c": 96.807}, "sites": [["Sb", "6c", 0, 0, 0.1132], ["Sb", "6c", 0, 0, 0.1754], ["Sb", "6c", 0, 0, 0.3518], ["Sb", "6c", 0, 0, 0.4096], ["S", "3a", 0, 0, 0], ["S", "6c", 0, 0, 0.0619], ["S", "6c", 0, 0, 0.2384], ["S", "6c", 0, 0, 0.3003], ["S", "6c", 0, 0, 0.4612]], "relaxed_in": "r²SCAN+rVV10", "starting_structure": "a guess, made by putting other elements into another crystal's structure, and relaxing or resizing it with learned potentials", "slab": {"atoms": 17, "thickness_A": 32.3, "surface_cell": {"a": 3.93, "b": 3.93, "gamma": 120.0}}}, "values": {"mean_surface_energy_J_per_m2": 0.16, "cleavage_energy_meV_per_A2": 19.8, "work_function_eV": [4.7, 5.29], "mean_tensile_surface_stress_averaged_over_directions_N_per_m": 0.6, "outer_atoms_move_out_from_slab_middle_A": [{"Sb": 0.12}, {"S": 0.01}]}, "ground_state": {"method": "r²SCAN+rVV10", "program": "dft", "energy_above_hull_meV_per_atom": 79, "magnetic_order": "none"}, "notes_on_the_results": {"notes": ["Another cut of this face gives 0.15 J/m², as the mean of its two sides.", "The remaining notes are on the crystal's structure and ground state.", "The crystal's relaxation moved far from the starting structure.", "Another structure of this formula, one built by analogy with a form of As₈S₉, in space group P2/c, made of separate Sb₄S₄ and Sb₄S₅ groups, lies 40 meV per atom below the crystal.", "The ground state's bands, in r²SCAN+rVV10, touch or overlap only slightly, and that functional can close a real gap."]}, "run_times": {"this_property": ["The learned potential PET-OMat, first guess at the structure, which DFT may not use (17 atoms): 15 s on 4 vCPUs (AMD EPYC).", "The learned potential PET-OMat, screening and relaxations of candidate slabs, 2 runs: 4.4 min (at most 200 atoms, 2 faces) and 4.6 min (at most 128 atoms, 14 faces) on 16 vCPUs (AMD EPYC).", "r²SCAN+rVV10 relaxation in a fixed cell, 2 runs (17 atoms, 100 k-points, cell with vacuum): 20 s (5 steps) and 40 s (6 steps) on 16 vCPUs (Intel Xeon).", "r²SCAN+rVV10 single point, 3 runs (17 atoms): from 8 s to 27 s (both of those: 196 k-points, cell with vacuum) on 16 vCPUs, summing to 56 s.", "r²SCAN+rVV10 single point with band energies (17 atoms, 196 k-points, bands at 16 k-points, cell with vacuum): 20 s on 16 vCPUs (Intel Xeon).", "Together these used 3.0 vCPU-hours.", "These runs were for 2 cuts of its faces together."]}}